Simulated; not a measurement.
{"formula": "PuVBr6", "space_group": "C2/m", "property": "relaxed structure and formation energy", "method": {"name": "r²SCAN+U+rVV10 (U = 1 eV on V)", "program": "dft", "known_error": "On oxides and halides with a U in our tests, it missed measured formation enthalpies by 0.03 eV per atom and volumes by 2% on average."}, "notes": ["A learned potential took the relaxation's first steps, and DFT finished it. No distortion of lower symmetry was looked for, except any that an order of spins or orbitals brings, so the crystal may be unstable against one.", "The values with spin–orbit coupling rest on a further run, with no atom moved and the spins started along c. All the others leave it out. With Pa to Cm we haven't tested the coupling's effect on the formation energy against measurement, and it can differ much between functionals and between programs.", "The hull is built from a list of measured and predicted phases of these elements, in the same method. Most of those were relaxed by a learned potential and then loosely by DFT, which in a few left the potential's cell as it was.", "The energies of the metals with a U, and of O₂, F₂ and Cl₂, each have a shift that is fitted to measured formation enthalpies.", "The density takes Pu's mass number as 244.", "A label such as Br1 counts that element's sites, in the structure's order.", "Our list of phases has no other structure of this formula, so none was compared.", "A partly filled 5f shell has several states in r²SCAN, and a calculation can end in one that is up to 0.1 eV per atom above the lowest, with another gap and another ranking of the magnetic orders.", "The moments on plutonium are the spins alone, without the orbital moment, which opposes the spin and is usually as large or larger. The real moments on plutonium, and their order, may be quite different, or they may vanish. With five 5f electrons plutonium's real moment is about 1 μB at most, and with six it is zero, so a larger spin here doesn't mean a larger real moment.", "Plutonium has no stable isotope, so this crystal is radioactive.", "Its two gaps alone don't show whether spin–orbit coupling has inverted the bands.", "r²SCAN+U+rVV10 can choose the wrong magnetic order, or give one to a crystal that really has none."], "caution": "Some of these results are doubtful; see the notes after them.", "structure": {"cell": {"a": 6.702, "b": 11.525, "c": 6.622, "beta": 107.8}, "sites": [["Pu", "2a", 0, 0, 0], ["V", "2d", 0, 0.5, 0.5], ["Br", "4i", 0.2488, 0, 0.7344], ["Br", "8j", 0.2247, 0.3398, 0.7389]], "relaxed_in": "r²SCAN+U+rVV10 (U = 1 eV on V)", "before_relaxation": {"source": "a calculated one from the Alexandria database", "space_group": "C2/m", "cell": {"a": 6.679, "b": 13.1, "c": 6.669, "beta": 107.5}, "sites": [["Pu", "2a", 0, 0, 0], ["V", "2d", 0, 0.5, 0.5], ["Br", "4i", 0.2596, 0, 0.7358], ["Br", "8j", 0.2253, 0.3585, 0.7284]]}}, "values": {"formation_energy_eV_per_atom": -1.419, "energy_above_hull_meV_per_atom": 73, "band_gap_eV": 0.0, "states_at_fermi_level_per_eV_per_atom": 0.31, "unenhanced_sommerfeld_coefficient_mJ_per_K2_per_mol_of_atoms": 0.74, "density_g_per_cm3": 5.28, "volume_Å3_per_atom": 30.44, "magnetic_order": "ferromagnetic", "kind_of_order_is_decided_in_this_method": false, "net_moment_μB_per_formula_unit": 7.0, "formation_energy_with_spin_orbit_eV_per_atom": -1.414, "band_gap_with_spin_orbit_eV": 0.12, "dimensions_of_bonding": 2, "is_polar": false, "nearest_neighbours_Å": {"V–Br": 2.59, "Pu–Br": 2.77}, "neighbours": {"Pu": "6 Br (2 at 2.77 and 4 at 2.80 Å) [PuBr₆ octahedron, angles 82 to 98°]", "V": "6 Br (4 at 2.59 and 2 at 2.62 Å) [VBr₆ octahedron]", "Br1": "1 V at 2.62 Å and 1 Pu at 2.77 Å", "Br2": "1 V at 2.59 Å and 1 Pu at 2.80 Å"}, "shortest_distances_of_other_pairs_Å": {"Pu–V": 3.93}, "lowest_mixture_of_other_formulas": [{"formula": "PuBr3", "space_group": "C2/m", "share_of_atoms": 0.5, "formation_energy_eV_per_atom": -1.936, "structure_is_from": "the Materials Project"}, {"formula": "VBr3", "space_group": "P-1", "share_of_atoms": 0.5, "formation_energy_eV_per_atom": -1.048, "structure_is_by_analogy": true}], "energy_above_that_mixture_meV_per_atom": 73}, "notes_on_the_results": {"notes": ["The states at the Fermi level are averaged over about 0.1 eV. Its bands overlap so little that this average may be what gives it most of them, so they and the Sommerfeld coefficient are only rough.", "Through its 6 Br, Pu shares edges with 2 V, and corners with 2 V. Through its 6 Br, V shares edges with 2 Pu, and corners with 2 Pu.", "The strongest bonds, judged by their lengths, form layers, and the shortest contact between those is Br–Br at 3.88 Å.", "The formation energy is relative to distorted δ-Pu (not its usual form, antiferromagnetic in r²SCAN+rVV10, unlike the real metal), V's fitted energy and solid Br₂.", "The magnetic order is undecided, since the lowest states are too close to rank with confidence.", "Occupations of the d shells' natural orbitals, out of 1 for each spin, with U = 1 eV on V: V, majority 0.99, 0.97, 0.70, 0.24, 0.20 and minority 0.18, 0.15, 0.05, 0.04 × 2.", "The electrons with a U may settle in several states, and this is the lowest that a search found in this cell.", "Any gap is under 0.05 eV, as the valence and conduction bands touch or nearly do. They are at most 0.01 eV apart. r²SCAN puts the filled 5f levels of plutonium too high and the empty ones too low, which can close a gap, and then makes its magnetic order unreliable.", "The crystal comes out as a metal with its U, which suits insulators: a U favours moments, and an order of charges or orbitals that would open a gap can be missed."]}, "run_times": {"relaxation_and_ground_state": ["The learned potential PET-OMat, first guess at the structure, which DFT may not use (8 atoms): 12 s on 4 vCPUs (Intel Xeon).", "r²SCAN+U+rVV10 single point, 7 runs (8 atoms, spin-polarised): from 29 s (3×3×3 k-mesh, light settings) to 8.4 min (36 k-points) on 4 vCPUs (Intel Xeon), summing to 25 min.", "r²SCAN+U+rVV10 single point, 18 runs (spin-polarised, light settings): from 16 s (16 atoms, 48 k-points) to 6.3 min (16 atoms, 64 k-points) on 16 vCPUs, summing to 18 min.", "r²SCAN+U+rVV10 search for the lowest filling of the orbitals, 2 runs (8 atoms, spin-polarised, light settings): 42 s (18 k-points) and 3.3 min (12 k-points) on 4 vCPUs (Intel Xeon).", "r²SCAN+U+rVV10 relaxation, 5 runs (spin-polarised): from 91 s (8 atoms, 180 k-points, 2 steps) to 5.1 min (8 atoms, 160 k-points, 12 steps) on 16 vCPUs, summing to 14 min.", "r²SCAN+U+rVV10 single point with band energies, 2 runs (8 atoms, 420 k-points, spin-polarised): 54 s (bands at 21 k-points) and 89 s (bands at 284 k-points) on 16 vCPUs.", "r²SCAN+U+rVV10 single point with density of states (8 atoms, 100 k-points, 800-point k-mesh for the density of states, spin-polarised): 76 s on 16 vCPUs (Intel Xeon).", "r²SCAN+U+rVV10+SOC single point with density of states (8 atoms, 100 k-points, 800-point k-mesh for the density of states): 4.3 min on 16 vCPUs (Intel Xeon).", "r²SCAN+U+rVV10+SOC single point with band energies, 2 runs (8 atoms, 100 k-points): 3.6 min (bands at 17 k-points) and 5.7 min (with a search for the band edges over many further k-points) on 16 vCPUs (Intel Xeon).", "Together these used 15 vCPU-hours."]}}